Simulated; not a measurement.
{"title": "Selective deposition: the packing of a layer of triazole [1,2,4-triazole] on amorphous SiO₂ with 4.1 OH per nm²", "series": [{"series": "Selective deposition: a layer of triazole [1,2,4-triazole] on each surface", "what_changes": "the surface"}, {"series": "Selective deposition: a layer of each inhibitor on amorphous SiO₂ with 4.1 OH per nm²", "what_changes": "the inhibitor"}], "layer": "a layer of C₂H₂N₃ from triazole, held by N–Si bonds, in place of some of the face's OH", "equation": "triazole + OH* → C₂H₂N₃* + H₂O", "notation": "A star marks what is bound to the surface.", "method": {"slab": "The slab was cut from a glass that the learned potential PET-MAD-S 1.6 quenched from the melt, and that r²SCAN+rVV10 relaxed to zero stress. Its lower part is held, and the cut bonds there are capped with H or OH. That potential chose which silanols to condense, and annealed the top, and r²SCAN+rVV10 then chose among several forms. For this record DFT relaxed all but the 34 held atoms of the slab's 101 (Si₂₉H₁₂O₆₀), in a periodic cell of 12.05 by 12.04 Å at 91° (1.45 nm²) that is 27.5 Å high.", "dft": "Plane-wave PAW DFT, with a cutoff of 540 eV (around which the plane waves fade out), the Γ point alone, Gaussian smearing of 0.01 eV and a dipole correction. Each gas is one molecule in a box, at the same cutoff. Structures were converged on r²SCAN+rVV10's own forces, nearly always to 0.04 eV/Å, and to 0.1 unless a doubt says otherwise, by our optimiser, in which a learned potential only chooses the next point. Each energy is then a single point with a search for lower electronic states, magnetic ones included. The values in HSE06-D3(BJ), optB88-vdW, rev-vdW-DF2 and ωB97M-V are such single points on r²SCAN+rVV10's structures, and not those methods' own minima or saddles.", "form": "Its form is the product of a first reaction on the clean face: condensation of its N–H with the face's O–H group. Our rule on r²SCAN+rVV10's rates picked it as the likeliest to last, of the forms that were calculated.", "search": "Molecules were added one at a time, from 477 starts in all, which the potential PET-MAD (PET-MAD-S 1.6, learned from r²SCAN without spin), with D3(BJ) added, relaxed and ranked. In that search each took the lowest site that was left, and the earlier ones kept theirs, though DFT may have preferred other sites at each coverage. The best were also annealed from 450 K with a second learned potential. At each listed coverage DFT took a few steps from the best few of each search, and relaxed the lowest. A lower packing may exist."}, "known_errors": ["This method's transition states missed our check against measurements: r²SCAN+rVV10 put 18 of 19, mostly of small molecules on silicon and metals, lower against the gas than experiments do, and was off by 0.38 eV on average (76% of their mean size, or 3.7 decades in a rate at 250 °C), and rev-vdW-DF2 by 0.30 eV (59%). A second check judged r²SCAN+rVV10's mean errors by pass marks that we fixed beforehand. Its measurements are mostly of small molecules, and its desorptions mostly of weakly bound ones, near 200 K. The 55 free-energy barriers to desorption from metals were 22% off, mostly too high, which passes, but is no better than guessing one value for all (rev-vdW-DF2 was 30% off, mostly too low, and misses). Without Au and Ag r²SCAN+rVV10's error is 32%, which would miss. The 31 on bare oxides and graphite were 18% off, which passes (rev-vdW-DF2 was 29% off, and misses). The 20 prefactors of desorption were 1.5 decades off, mostly too high, which only just passes, but is no better than guessing one value for all. The 16 free-energy barriers to a first reaction on metals were 26% off, mostly too low, which misses (rev-vdW-DF2 was 26% off, mostly too low, and misses). The 14 free-energy barriers to a layer's decomposition on metals were 51% off, mostly too high, which misses, and is no better than guessing one value for all (rev-vdW-DF2 was 50% off, and misses). The worst was four times too high, in a perfect layer that left its fragments no free site, and 3 more layers gave no value. The 10 chances that a precursor reacts at a collision were 4.2 decades off, too high in 8, which misses, and is no better than guessing one value for all (rev-vdW-DF2 was 4.0 decades off, too high in 8, and misses). About half of those references are our estimates from the dose that saturates a face, whereas the calculation is for its best site. The 12 chances that H₂ or CH₄ reacts at a collision with a metal were 1.6 decades off, too high in 12, which passes (rev-vdW-DF2 was 1.0 decades off, too high in 10, and passes). The 43 full layers' densities were 27% off, which misses. On metals the outcome was right for 42 of 43 molecules that react on heating, and 18 of 27 that leave whole, which misses. Another 5 of its slowest cases hadn't ended. No rate was checked for a precursor of Mo, Ru or Hf, on a native oxide, or for any precursor on a layer.", "Of 30 random early layers that were searched again, twice as hard and from another seed, 28 (nine on conductors) were compared in r²SCAN+rVV10, as the other two had since been given another form. The full layer's count changed in 10 (36%), by one molecule in seven and by two in three, so its density is rough. At the same coverage the mean energy of adding moved by 0.05 eV on average (4% of its mean size), either way. The first molecule's moved by over 0.1 eV in five, and by 0.69 eV (32%) at most.", "This is one patch of 1.5 nm² of one glass, whose sites differ from each other and from other patches'. It has strained small rings, and hollows about 5 Å deep.", "Every molecule takes one form, that of the first on the clean face, and counts only if it lies about as close to the face as that. Later reactions, such as further bonds to the face or cross-links, are left out, as are the barriers to adding each molecule. The cell holds a whole number of molecules, so the density comes in steps of 0.69 per nm². A real layer has disorder and gaps that so small a cell can't show.", "Energies are electronic ones, extrapolated to no smearing, with no zero-point, thermal or entropy terms and no spin–orbit coupling. They hold for this slab and coverage, and the slab's size wasn't varied for this case.", "These are calculated steps on ideal slabs, and no forecast of whether or where a film grows, even where the methods agree. A rule that we built on such steps called 22 of 50 published cases of selective deposition rightly (44%), where always saying “no selectivity” gets 25.", "The SiO₂ slab isn't in its lowest form. The values here count from the slab as it was prepared, unless they say otherwise."], "coverages": {"about": "An energy of adding is the equation's, for each molecule that was added since the row before, and is negative where that is favourable. Heights are those of each molecule's top atom above the clean face's four highest heavy atoms. The hidden share and the widest opening (a circle's diameter) are of the molecules' van der Waals spheres, seen from straight above. The spacing is the mean distance to the nearest molecule's foot. Charges are Bader's, for each molecule's largest fragment. All but the energies are r²SCAN+rVV10's.", "in_order": [{"molecules": 0, "per_nm2": 0.0, "protons_on_the_face": {"O–H": 6}, "dipole_e_Å": -0.49, "levels_from_the_vacuum_eV": {"highest_filled": -8.16, "lowest_empty": -1.93}}, {"molecules": 1, "per_nm2": 0.7, "energy_of_adding_eV": {"r²SCAN+rVV10": 0.08, "rev-vdW-DF2": 0.05, "optB88-vdW": -0.01, "HSE06-D3(BJ)": 0.02, "ωB97M-V": 0.09}, "bonds_to_the_face": {"N–Si": {"for_each_molecule": 1.0, "mean_Å": 1.77}}, "hydrogen_bonds": {"the face's O–H to its N": {"for_each_molecule": 2.0, "mean_Å": 1.81}}, "heights_Å": [2.5], "spacing_Å": 12.0, "hidden_share": 0.13, "widest_opening_Å": 11.6, "charge_e": -0.76, "protons_on_the_face": {"O–H": 5}, "dipole_e_Å": -0.59, "levels_from_the_vacuum_eV": {"highest_filled": -8.13, "lowest_empty": -2.34}}, {"molecules": 2, "per_nm2": 1.4, "bonds_to_the_face": {"N–Si": {"for_each_molecule": 1.0, "mean_Å": 1.75}}, "hydrogen_bonds": {"the face's O–H to its N": {"for_each_molecule": 0.5, "mean_Å": 1.68}}, "heights_Å": [2.1, 2.5], "spacing_Å": 4.5, "hidden_share": 0.27, "widest_opening_Å": 8.7, "charge_e": -0.79, "protons_on_the_face": {"O–H": 4}, "dipole_e_Å": -0.89, "levels_from_the_vacuum_eV": {"highest_filled": -7.47, "lowest_empty": -2.36}}, {"molecules": 3, "per_nm2": 2.1, "bonds_to_the_face": {"N–Si": {"for_each_molecule": 1.0, "mean_Å": 1.76}}, "hydrogen_bonds": {"the face's O–H to its N": {"for_each_molecule": 0.7, "mean_Å": 1.7}}, "heights_Å": [0.6, 1.9, 2.1], "spacing_Å": 4.9, "hidden_share": 0.45, "widest_opening_Å": 5.4, "charge_e": -0.79, "protons_on_the_face": {"O–H": 3}, "dipole_e_Å": -0.74, "levels_from_the_vacuum_eV": {"highest_filled": -7.53, "lowest_empty": -2.36}}, {"molecules": 4, "per_nm2": 2.8, "bonds_to_the_face": {"N–Si": {"for_each_molecule": 1.0, "mean_Å": 1.75}}, "hydrogen_bonds": {"the face's O–H to its N": {"for_each_molecule": 0.5, "mean_Å": 1.75}}, "heights_Å": [0.7, 2.1, 2.2, 3.4], "spacing_Å": 4.3, "hidden_share": 0.56, "widest_opening_Å": 4.0, "charge_e": -0.8, "protons_on_the_face": {"O–H": 2}, "dipole_e_Å": -0.89, "levels_from_the_vacuum_eV": {"highest_filled": -7.59, "lowest_empty": -2.34}}, {"molecules": 5, "per_nm2": 3.4, "is": "the full layer", "bonds_to_the_face": {"N–Si": {"for_each_molecule": 1.0, "mean_Å": 1.75}}, "hydrogen_bonds": {"the face's O–H to its N": {"for_each_molecule": 0.2, "mean_Å": 1.77}}, "heights_Å": [1.0, 1.3, 2.1, 2.2, 3.2], "spacing_Å": 3.9, "hidden_share": 0.66, "widest_opening_Å": 3.5, "charge_e": -0.81, "protons_on_the_face": {"O–H": 1}, "dipole_e_Å": -0.99, "levels_from_the_vacuum_eV": {"highest_filled": -7.38, "lowest_empty": -2.45}}, {"molecules": 6, "per_nm2": 4.1, "is": "one more than the full layer", "bonds_to_the_face": {"N–Si": {"for_each_molecule": 1.2, "mean_Å": 1.79}}, "heights_Å": [-0.2, 0.8, 1.8, 2.3, 2.5, 2.9], "spacing_Å": 3.2, "hidden_share": 0.73, "widest_opening_Å": 3.8, "charge_e": -0.81, "dipole_e_Å": -1.18, "levels_from_the_vacuum_eV": {"highest_filled": -7.34, "lowest_empty": -3.42}}]}, "full_layer": {"criterion": "By our own criterion the layer is full once further molecules would each gain over 0.7 eV less than the first, on average. That includes 0.2 eV, as its first molecule lies deeper than in the separate calculation on the clean face. The rest is the least limit that we use.", "molecules": 5, "per_nm2": 3.4, "count_by_each_method_among_the_listed_coverages": {"r²SCAN+rVV10": 5, "rev-vdW-DF2": 5, "optB88-vdW": 5, "HSE06-D3(BJ)": 5, "ωB97M-V": 5}}, "values": [{"quantity": "the energy of adding the first molecule", "eV": {"r²SCAN+rVV10": 0.08, "rev-vdW-DF2": 0.05, "optB88-vdW": -0.01, "HSE06-D3(BJ)": 0.02, "ωB97M-V": 0.09}, "agreement": "The slab's 5 methods with dispersion lie on both sides of zero, and span 0.10 eV, or 125% of r²SCAN+rVV10's value."}, {"quantity": "the mean energy of adding a molecule, up to the full layer", "eV": {"r²SCAN+rVV10": 0.49, "rev-vdW-DF2": 0.48, "optB88-vdW": 0.38, "HSE06-D3(BJ)": 0.44, "ωB97M-V": 0.41}, "agreement": "The slab's 5 methods with dispersion agree on the sign, and span 0.11 eV, or 22% of r²SCAN+rVV10's value."}], "structure": {"about": "The full layer as r²SCAN+rVV10 relaxed it, in Å, without the hydrogens on carbon. The vacuum lies along +z.", "cell_in_the_plane": [[12.05, 0.0], [-0.18, 12.04]], "molecules": ["C 13.16 5.36 16.58; N 13.59 4.15 16.84; C 12.65 3.36 16.26; N 11.67 4.01 15.68; N 11.99 5.33 15.89", "C 10.75 0.78 17.19; N 11.69 0.35 18.00; C 12.62 -0.17 17.14; N 12.31 -0.09 15.86; N 11.09 0.55 15.89", "C 6.06 3.25 16.94; N 6.34 3.75 18.12; C 7.69 3.59 18.19; N 8.26 3.04 17.14; N 7.19 2.82 16.31", "C 6.97 6.70 16.55; N 5.70 6.96 16.77; C 5.09 6.32 15.73; N 5.89 5.70 14.89; N 7.14 5.95 15.43", "C 8.06 9.58 15.11; N 8.77 9.36 16.20; C 8.27 10.28 17.07; N 7.32 11.05 16.59; N 7.18 10.59 15.30"], "atoms_of_the_face_that_they_are_bonded_to": "Si 5.89 11.41 14.43; Si 10.20 0.65 14.40; Si 8.55 5.57 14.48; Si 7.35 1.97 14.79; Si 11.28 6.58 14.87"}, "notes_on_the_results": {"doubts": ["By r²SCAN+rVV10 this form wouldn't be taken up in 100 s at 100 Pa and then stay for a second, between 100 and 300 °C, so the layer may not form.", "At 200 °C, with the inhibitor at 100 Pa and what it gives off at 0.1 Pa, this layer's free energy is about 1.7 eV a cell above that of a layer of 1 molecule, by r²SCAN+rVV10 and a lone molecule's thermal terms. So it would fill only with more of the inhibitor, or less of that gas."]}, "run_times": ["search for a layer's packing with the learned potential PET-MAD and D3(BJ), 7 runs (108 to 150 atoms): 2 to 778 s each on 32 vCPUs (AMD EPYC).", "r²SCAN+rVV10 relaxation, with the learned potential PET-MAD choosing the steps, 3 runs (101 to 121 atoms): 23 to 380 s each on 16 vCPUs (AMD EPYC, Intel Xeon).", "r²SCAN+rVV10 single point, with a search for lower electronic states, 9 runs (101 to 131 atoms): 45 to 133 s each on 16 vCPUs (AMD EPYC, Intel Xeon).", "anneals by molecular dynamics, and relaxations with a learned potential, and not DFT, 6 runs (106 to 131 atoms): 76 to 228 s each on one shared H100.", "r²SCAN+rVV10 start of a relaxation, with the learned potential PET-MAD choosing the steps, 30 runs (106 to 131 atoms): 29 to 241 s each on 16 vCPUs (AMD EPYC, Intel Xeon).", "r²SCAN+rVV10 relaxation of a molecule in the DFT code, with the learned potential PET-MAD choosing the steps, 2 runs (3 to 8 atoms): 20 to 56 s each on 8 vCPUs (AMD EPYC, Intel Xeon).", "r²SCAN+rVV10 single point of a molecule in the DFT code, with a search for lower electronic states, 2 runs (3 to 8 atoms): 21 to 63 s each on 8 vCPUs (AMD EPYC, Intel Xeon).", "search for a layer's weakest molecule with the learned potential PET-MAD and D3(BJ) (136 atoms): 126 s on 16 vCPUs (AMD EPYC).", "rev-vdW-DF2 single point, with a search for lower electronic states, 8 runs (101 to 131 atoms): 35 to 95 s each on 16 vCPUs (AMD EPYC, Intel Xeon).", "optB88-vdW single point, with a search for lower electronic states, 8 runs (101 to 131 atoms): 28 to 115 s each on 16 vCPUs (AMD EPYC, Intel Xeon).", "HSE06-D3(BJ) single point, with a search for lower electronic states (101 atoms): 16 s on one H200.", "ωB97M-V single point, with a search for lower electronic states (101 atoms): 29 s on one H200.", "HSE06-D3(BJ) single point, with a search for lower electronic states, 7 runs (106 to 131 atoms): 156 to 509 s each on 16 vCPUs (AMD EPYC, Intel Xeon).", "ωB97M-V single point, with a search for lower electronic states, 7 runs (106 to 131 atoms): 546 to 1,803 s each on 16 vCPUs (AMD EPYC, Intel Xeon).", "rev-vdW-DF2 single point of a molecule in the DFT code, with a search for lower electronic states, 2 runs (3 to 8 atoms): 14 to 16 s each on 8 vCPUs (AMD EPYC).", "optB88-vdW single point of a molecule in the DFT code, with a search for lower electronic states, 2 runs (3 to 8 atoms): 13 to 15 s each on 8 vCPUs (AMD EPYC).", "HSE06-D3(BJ) single point of a molecule in the DFT code, with a search for lower electronic states, 2 runs (3 to 8 atoms): 14 to 16 s each on 8 vCPUs (AMD EPYC).", "ωB97M-V single point of a molecule in the DFT code, with a search for lower electronic states, 2 runs (3 to 8 atoms): 42 to 46 s each on 8 vCPUs (AMD EPYC)."]}